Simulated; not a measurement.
{"formula": "C12H9Cl2NO4", "space_group": "P-1", "property": "electric field gradients and quadrupole couplings", "method": {"name": "r²SCAN+rVV10", "program": "dft", "known_error": "In our tests on 74 crystals, 83 quadrupole couplings of various elements lay typically 10% from the measured ones, and within 25% four times in five, though small ones can be far off."}, "notes": ["The gradients are for atoms at rest. Vzz is the tensor's principal value of largest size. A coupling is the size of eQVzz/h, for the isotope's tabulated quadrupole moment Q (Stone, IAEA, INDC(NDS)-0833, 2021). A site's number counts its element's sites in the structure's order.", "Our tests had no ²H, and no ¹⁴N in a molecule. Where water or a CH₃, NH₃ or NH₄ group turns, a measured coupling is an average, and can be far smaller."], "caution": "Some of these results are doubtful; see the notes after them.", "structure": {"cell": {"a": 7.173, "b": 9.086, "c": 9.658, "alpha": 101.72, "beta": 104.26, "gamma": 96.6}, "sites": [["C", "2i", 0.0094, 0.4852, 0.1863], ["C", "2i", 0.0323, 0.2948, 0.589], ["C", "2i", 0.1006, 0.739, 0.3348], ["C", "2i", 0.1208, 0.628, 0.2192], ["C", "2i", 0.147, 0.4387, 0.6283], ["C", "2i", 0.2451, 0.9554, 0.9617], ["C", "2i", 0.2731, 0.1006, 0.0643], ["C", "2i", 0.2845, 0.9534, 0.8102], ["C", "2i", 0.3021, 0.4805, 0.559], ["C", "2i", 0.3447, 0.2307, 0.032], ["C", "2i", 0.3465, 0.0932, 0.7813], ["C", "2i", 0.3839, 0.2322, 0.886], ["H", "2i", 0.018, 0.3892, 0.1028], ["H", "2i", 0.0479, 0.2106, 0.4979], ["H", "2i", 0.1899, 0.6574, 0.7589], ["H", "2i", 0.191, 0.8508, 0.3663], ["H", "2i", 0.2253, 0.6517, 0.1593], ["H", "2i", 0.2599, 0.4226, 0.4426], ["H", "2i", 0.3377, 0.6035, 0.5736], ["H", "2i", 0.4334, 0.4406, 0.6121], ["H", "2i", 0.44, 0.4438, 0.0846], ["O", "2i", 0.1959, 0.8329, 0.9877], ["O", "2i", 0.2599, 0.8261, 0.7244], ["O", "2i", 0.3847, 0.3638, 0.1265], ["O", "2i", 0.4477, 0.3597, 0.8704], ["N", "2i", 0.1188, 0.5441, 0.7379], ["Cl", "2i", 0.2289, 0.1058, 0.2326], ["Cl", "2i", 0.3946, 0.0942, 0.6146]], "relaxed_in": "r²SCAN+rVV10", "starting_structure": "a measured one from the Crystallography Open Database"}, "values": {"sites": {"C1": {"Vzz_1e21_V_per_m2": -3.46, "asymmetry": 0.75}, "C2": {"Vzz_1e21_V_per_m2": 2.93, "asymmetry": 0.2}, "C3": {"Vzz_1e21_V_per_m2": 4.51, "asymmetry": 0.07}, "C4": {"Vzz_1e21_V_per_m2": 3.17, "asymmetry": 0.18}, "C5": {"Vzz_1e21_V_per_m2": -3.33, "asymmetry": 0.9}, "C6": {"Vzz_1e21_V_per_m2": 4.13, "asymmetry": 0.09}, "C7": {"Vzz_1e21_V_per_m2": 3.62, "asymmetry": 0.22}, "C8": {"Vzz_1e21_V_per_m2": 3.35, "asymmetry": 0.41}, "C9": {"Vzz_1e21_V_per_m2": 1.29, "asymmetry": 0.31}, "C10": {"Vzz_1e21_V_per_m2": -3.38, "asymmetry": 0.49}, "C11": {"Vzz_1e21_V_per_m2": 4.0, "asymmetry": 0.06}, "C12": {"Vzz_1e21_V_per_m2": 3.08, "asymmetry": 0.58}, "H1": {"Vzz_1e21_V_per_m2": 2.81, "asymmetry": 0.06, "isotope": "2H", "quadrupole_coupling_size_MHz": 0.194, "highest_NQR_line_MHz": 0.149}, "H2": {"Vzz_1e21_V_per_m2": 2.9, "asymmetry": 0.08, "isotope": "2H", "quadrupole_coupling_size_MHz": 0.2, "highest_NQR_line_MHz": 0.154}, "H3": {"Vzz_1e21_V_per_m2": 2.12, "asymmetry": 0.18, "isotope": "2H", "quadrupole_coupling_size_MHz": 0.146, "highest_NQR_line_MHz": 0.117}, "H4": {"Vzz_1e21_V_per_m2": 2.82, "asymmetry": 0.03, "isotope": "2H", "quadrupole_coupling_size_MHz": 0.195, "highest_NQR_line_MHz": 0.148}, "H5": {"Vzz_1e21_V_per_m2": 2.81, "asymmetry": 0.07, "isotope": "2H", "quadrupole_coupling_size_MHz": 0.194, "highest_NQR_line_MHz": 0.149}, "H6": {"Vzz_1e21_V_per_m2": 2.78, "asymmetry": 0.05, "isotope": "2H", "quadrupole_coupling_size_MHz": 0.192, "highest_NQR_line_MHz": 0.147}, "H7": {"Vzz_1e21_V_per_m2": 2.73, "asymmetry": 0.06, "isotope": "2H", "quadrupole_coupling_size_MHz": 0.188, "highest_NQR_line_MHz": 0.144}, "H8": {"Vzz_1e21_V_per_m2": 2.73, "asymmetry": 0.03, "isotope": "2H", "quadrupole_coupling_size_MHz": 0.189, "highest_NQR_line_MHz": 0.143}, "H9": {"Vzz_1e21_V_per_m2": 3.1, "asymmetry": 0.08, "isotope": "2H", "quadrupole_coupling_size_MHz": 0.214, "highest_NQR_line_MHz": 0.165}, "O1": {"Vzz_1e21_V_per_m2": -17.4, "asymmetry": 0.2, "isotope": "17O", "quadrupole_coupling_size_MHz": 10.7, "highest_NQR_line_MHz": 3.2}, "O2": {"Vzz_1e21_V_per_m2": -14.6, "asymmetry": 0.26, "isotope": "17O", "quadrupole_coupling_size_MHz": 9.02, "highest_NQR_line_MHz": 2.67}, "O3": {"Vzz_1e21_V_per_m2": 13.2, "asymmetry": 0.31, "isotope": "17O", "quadrupole_coupling_size_MHz": 8.17, "highest_NQR_line_MHz": 2.41}, "O4": {"Vzz_1e21_V_per_m2": -14.9, "asymmetry": 0.32, "isotope": "17O", "quadrupole_coupling_size_MHz": 9.23, "highest_NQR_line_MHz": 2.72}, "N": {"Vzz_1e21_V_per_m2": 2.3, "asymmetry": 0.35, "isotope": "14N", "quadrupole_coupling_size_MHz": 1.13, "highest_NQR_line_MHz": 0.951}, "Cl1": {"Vzz_1e21_V_per_m2": 36.4, "asymmetry": 0.11, "Vzz_axis": "towards a neighbouring C", "isotope": "35Cl", "quadrupole_coupling_size_MHz": 71.9, "highest_NQR_line_MHz": 36.0}, "Cl2": {"Vzz_1e21_V_per_m2": 35.6, "asymmetry": 0.12, "Vzz_axis": "towards a neighbouring C", "isotope": "35Cl", "quadrupole_coupling_size_MHz": 70.3, "highest_NQR_line_MHz": 35.2}}}, "ground_state": {"method": "r²SCAN+rVV10", "program": "dft", "energy_above_hull_meV_per_atom": 289, "magnetic_order": "none"}, "notes_on_the_results": {"notes": ["By Löwdin's projections, Cl1's p orbital along the axis of Vzz holds 1.27 electrons, and the two across it 1.93 each on average; Cl2's p orbital along the axis of Vzz holds 1.27 electrons, and the two across it 1.94 each on average. These counts move charge from anions to cations, so they compare only between sites with like neighbours, and to about 0.03 electron. In our tests such counts followed large changes of a gradient, but not always those of about 10%.", "Where the asymmetry is near 1, Vzz's sign and axis say little.", "The remaining notes are on the crystal's structure and ground state.", "In our tests on crystals of molecules, so narrow a gap in r²SCAN+rVV10 was typically 25 to 40% narrower than HSE06's, which may itself be too narrow."]}, "run_times": {"this_property": ["r²SCAN+rVV10 single point with electric field gradients (56 atoms, 80 k-points): 42 s on 16 vCPUs (Intel Xeon).", "r²SCAN+rVV10 single point (56 atoms, 80 k-points): 44 s on 16 vCPUs (Intel Xeon).", "Together these used 23 vCPU-minutes."]}}